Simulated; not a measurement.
{"formula": "CrV2(PO4)3", "space_group": "C2/c", "property": "magnetic ground state among collinear orders", "method": {"name": "r²SCAN+U (U = 1 eV on Cr and 1 eV on V)", "program": "dft", "known_error": "On oxides and halides with a U in our tests, it told rightly whether a magnet has a net moment or is an antiferromagnet in 158 of 184, missed measured ordered moments by 0.3 μB on average, and gave an order to 10 of 11 that really have none. Its competing phases and elements may have used any of our builds. Put on one zero, their energies agreed within 0.13 meV per atom in nine of ten, but about one magnetic run in fifty ended in another state."}, "notes": ["The moments are spins alone, and a site's is that within a sphere whose radius is about 0.4 of its atom's shortest bond.", "The crystal's structure is within 0.1 Å of space group R-3c.", "In our tests on oxides, the gap in r²SCAN with a U missed measured ones by 0.5 eV on average, and was about as often too wide as too narrow.", "With a U, an order of the d orbitals can distort a crystal far more than it really does."], "caution": "Some of these results are doubtful; see the notes after them.", "structure": {"cell": {"a": 14.31, "b": 8.533, "c": 8.261, "beta": 122.99}, "sites": [["Cr", "4c", 0.25, 0.25, 0], ["V", "8f", 0.1099, 0.2498, 0.1442], ["P", "4e", 0, 0.5457, 0.25], ["P", "8f", 0.1469, 0.1023, 0.5466], ["O", "8f", 0.034, 0.142, 0.5046], ["O", "8f", 0.0566, 0.448, 0.1757], ["O", "8f", 0.0947, 0.344, 0.9039], ["O", "8f", 0.1653, 0.1605, 0.3934], ["O", "8f", 0.1733, 0.0781, 0.0611], ["O", "8f", 0.2317, 0.1698, 0.7527]], "relaxed_in": "r²SCAN+U (U = 1 eV on Cr and 1 eV on V)", "starting_structure": "a calculated one from the Materials Project"}, "values": {"magnetic_order": "antiferromagnetic", "kind_of_order_is_decided_in_this_method": true, "net_moment_μB_per_formula_unit": 0.0, "site_moments_μB": {"Cr": [2.5, -2.5], "V": [1.48, -1.48]}, "list_of_orders": [{"order": "spins opposed in all of the Cr–V pairs at 2.88 Å, all of the V–V pairs at 4.34 Å and all of the Cr–V pairs at 4.93 Å", "energy_meV_per_magnetic_atom": -13.8}, {"order": "the ground state's order (spins opposed in all of the Cr–V pairs at 2.88 Å, all of the V–V pairs at 4.34 Å and none of the Cr–V pairs at 4.93 Å)", "energy_meV_per_magnetic_atom": -13.3}, {"order": "spins opposed in all of the Cr–V pairs at 2.88 Å, none of the V–V pairs at 4.34 Å and none of the Cr–V pairs at 4.93 Å", "energy_meV_per_magnetic_atom": -13.3}, {"order": "Cr opposed to V (spins opposed in all of the Cr–V pairs at 2.88 Å, none of the V–V pairs at 4.34 Å and all of the Cr–V pairs at 4.93 Å)", "energy_meV_per_magnetic_atom": -10.0}, {"order": "parallel spins", "energy_meV_per_magnetic_atom": 0}]}, "ground_state": {"method": "r²SCAN+U", "program": "dft", "energy_above_hull_meV_per_atom": 60}, "notes_on_the_results": {"notes": ["By their coarse meshes of k-points, the list's energies can be several meV off.", "The crystal's relaxation began in space group R-3c with 36 atoms in the primitive cell, and didn't keep that symmetry.", "Spins are opposed in all of the Cr–V pairs at 2.83 Å. The spins form alternating (001) layers, 1.0 to 1.5 Å apart.", "This is the lowest state found from 19 collinear starts. The list's distances and energies, per Cr or V atom, are from rougher runs with fewer k-points, on the structure relaxed from parallel spins. With the two compared states relaxed and with the full k-points, this state lies 19.0 meV per Cr or V atom below parallel spins. The order that is lowest in the list has no final run to set against this one, so the pattern of the opposed spins is in doubt. The list leaves out further states, from −9.1 up.", "The electrons with a U may settle in several states, and this is the lowest that a search found in this cell. The orbitals with a U have less symmetry than the starting structure, and the atoms were free to follow. A run that starts from free atoms' orbitals, with high parallel spins, ends instead in a metal. That lies 31 meV per atom above the lowest state that a search of the orbitals finds, with both on a starting guess that a learned potential had relaxed and DFT hadn't."]}}